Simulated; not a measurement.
{"property": "XPS core-level shifts at a defect", "host": "monoclinic HfO₂", "formula": "HfO2", "space_group": "P2_1/c", "defect": "Au on a site of Hf", "symbol": "Au_Hf(-1)", "charge": -1, "series": ["Core-level shifts of Au in monoclinic HfO₂", "Core-level shifts of the host's atoms around a guest on a site of Hf in monoclinic HfO₂"], "method": "Every value is calculated by DFT, and not measured, in the plane-wave PAW program VASP 6.6.1. The cell has 144 sites, on a lattice from r²SCAN in our DFT code, with one mean-value k-point, a cutoff of 410 eV and the PAW files Au, Hf_sv_GW and O. The start is the lowest state of this charge in an earlier search of many sites, shapes and spins, in r²SCAN and HSE06. Its relaxation is in the meta-GGA r²SCAN, as a closed shell. That state's bonds, charges and core levels are used to choose at most three atoms, within 5.5 Å of the defect. On that structure, r²SCAN, the screened hybrid HSE06 and the GGA PBEsol give each one's binding energy as the difference of two total energies (ΔSCF), without and with a whole core hole. Its electron leaves the cell, the valence electrons relax, and the atoms and the other core electrons are held. The hole has no spin, and there is no spin–orbit coupling. Such an energy holds a constant of the PAW file, so only its shift is given, from a reference in the same supercell. Our own code aligns each cell with the perfect one by its far atoms' core levels, and takes out the potential of a charged defect's images, as Kumagai and Oba's point charges (Phys. Rev. B 89, 195205) in the crystal's calculated static permittivity. Bader charges are from critic2, with the smooth valence density summed in the whole density's basins, so they can differ from all-electron ones. The warm-ups start from neutral atoms' density, which in a charged cell draws a harmless warning from VASP's mixer (BRMIX).", "definitions": "A positive shift is to a higher binding energy. It's that between two peaks of one sample, with one Fermi level, in the limit of few defects. A defect that moves the Fermi level also moves all the peaks together, which isn't counted. A charged defect's own potential is counted, with no screening by free carriers or by a nearby defect of the other sign. The initial-state part is from the Kohn–Sham core level in the ground state, and the screening part is the rest, which is negative where the electrons screen the hole better than at the reference. The final state is the one that an SCF with a closed shell reached, and there are no satellites, widths or intensities. Few atoms lie beside a dilute defect, so a shift doesn't show that its peak could be seen. A small v is a vacancy.", "lab_check": "This method missed its lab check, whose mark was a mean miss of 25%. On 36 shifts of a host's atom with one or two known bonds changed, r²SCAN's mean miss was 0.63 eV, or 56% of the measured shifts' mean size (59% in HSE06 and 52% in PBEsol). Of the 34 that were measured at 0.3 eV or more, it gave 33 the right sign and 1 almost no shift, but it gave the smaller shift of Si–H in silicon the wrong sign. All are lines of O, C, Si, Ge or As, so no metal's line was checked, and none was measured at a lone defect in a bulk crystal. They are of the same bond at a surface, at an interface or in a film, where its strain, screening and charge differ. Our shift was too large in 13 of the 14 where our defect was charged (mostly O–H), and too small in 15 of the 22 where it was neutral. On 6 shifts between two forms of a guest, mostly in heavily doped or implanted samples, r²SCAN's mean miss was 2.55 eV (89%), with every sign right. Most of that miss is from two shifts in SiO₂ between forms of opposite charge, which it made about 2.5 times too large.", "known_error": "In our tests in r²SCAN, a cell about twice as large moved 35 shifts at 16 charged defects by a mean 0.02 eV (1.5% of their mean size) and at most 0.08, and 12 shifts at 6 neutral ones by a mean 0.04 eV (6%) and at most 0.15, at a deep defect in silicon. A cutoff of 600 eV with harder PAW files for the light elements moved 20 shifts by a mean 0.01 eV (0.7%). Like atoms' core levels in the perfect cells differ by up to 0.04 eV, and mostly by under 0.01, so a shift of under 0.1 eV means little. Searching 47 defects again, with three times the random moves, found a state that was over 0.1 eV lower at 5 of their 154 stable charges (3%), all in oxides.", "notes": ["Au's PAW file holds its 5s and 5p shells frozen. It wasn't tested, but in our tests on gas molecules such files made W's and Pt's 4f shifts 31 and 4% larger than all-electron ΔSCF's in PySCF."], "lines": [{"line": "Au 4f", "atom": "Au1", "which": "the defect's own Au", "neighbours_in_r²SCAN": "4 O at 1.96 to 2.03 Å", "Bader_charge_in_r²SCAN_e": 1.18, "against": "the line of Au_Hf(-3) in the same crystal", "note": "With the hole the lowest empty level lies only 0.19 eV in PBEsol above the highest filled one, at this k-point. So some charge may have fallen towards that hole, or another final state may lie close by, and this shift is less sure.", "shift_eV": {"r²SCAN": 2.72, "HSE06": 3.15, "PBEsol": 2.52}, "agreement_between_methods": "The three methods agree on the sign. They span 0.63 eV, or 23% of their mean size.", "parts_in_r²SCAN_eV": {"initial_state": 3.09, "screening": -0.37}, "alignment_and_images_included_in_r²SCAN_eV": 0.36, "reference_sites_in_r²SCAN": [{"neighbours": "2 O at 1.99 to 2.01 Å and 1 Hf at 2.81 Å", "Bader_charge_e": 0.4}]}, {"line": "O 1s", "atom": "O2", "which": "the O whose bonds the defect changes most, or one of several such, which is on or near a site of its own, 2.0 Å from the nearest part of the defect", "neighbours_in_r²SCAN": "1 Au at 1.96 Å and 2 Hf at 2.03 to 2.19 Å", "Bader_charge_in_r²SCAN_e": -1.11, "against": "the line of O on the same kind of site in the perfect crystal", "shift_eV": {"r²SCAN": 0.1, "HSE06": 0.14, "PBEsol": 0.13}, "shift_from_the_mean_line_of_all_its_sites_eV": {"r²SCAN": -0.14, "HSE06": -0.12, "PBEsol": -0.11}, "agreement_between_methods": "The three methods don't settle the sign, as at least one is within 0.1 eV of zero. They span 0.04 eV, or 32% of their mean size.", "parts_in_r²SCAN_eV": {"initial_state": 0.48, "screening": -0.38}, "alignment_and_images_included_in_r²SCAN_eV": -0.2, "reference_sites_in_r²SCAN": [{"share": 0.5, "neighbours": "4 Hf at 2.14 to 2.25 Å", "Bader_charge_e": -1.35, "shift_from_the_mean_eV": 0.24}, {"is_this_atom's": true, "share": 0.5, "neighbours": "3 Hf at 2.04 to 2.14 Å", "Bader_charge_e": -1.29, "shift_from_the_mean_eV": -0.24}]}, {"line": "O 1s", "atom": "O10", "which": "of the O at and around the defect, the one with the largest initial-state shift, which is on or near a site of its own, 3.0 Å from the nearest part of the defect", "neighbours_in_r²SCAN": "3 Hf at 2.04 to 2.16 Å", "Bader_charge_in_r²SCAN_e": -1.3, "against": "the line of O on the same kind of site in the perfect crystal", "shift_eV": {"r²SCAN": -1.02, "HSE06": -1.06, "PBEsol": -0.99}, "shift_from_the_mean_line_of_all_its_sites_eV": {"r²SCAN": -0.78, "HSE06": -0.8, "PBEsol": -0.76}, "agreement_between_methods": "The three methods agree on the sign. They span 0.07 eV, or 7% of their mean size.", "parts_in_r²SCAN_eV": {"initial_state": -0.96, "screening": -0.06}, "alignment_and_images_included_in_r²SCAN_eV": -0.19, "reference_sites_in_r²SCAN": [{"is_this_atom's": true, "share": 0.5, "neighbours": "4 Hf at 2.14 to 2.25 Å", "Bader_charge_e": -1.35, "shift_from_the_mean_eV": 0.24}, {"share": 0.5, "neighbours": "3 Hf at 2.04 to 2.14 Å", "Bader_charge_e": -1.29, "shift_from_the_mean_eV": -0.24}]}], "structure_in_r²SCAN": {"shape": "One Au lies 0.76 Å from a 7-fold site of Hf, with 4 O at 1.96 to 2.03 Å.", "largest_force_eV_per_Å": 0.04, "triplet_above_the_closed_shell_at_this_structure_and_k_point_eV": 2.52, "nearest_and_most_shifted_atoms": {"columns": "atom, x, y and z (Å from the defect's middle), Bader charge (e), and initial-state shift (eV; Au 4f, Hf 4f and O 1s) from its own site in the perfect crystal, or for one of the defect's own atoms from its reference", "rows": ["Au1 0.000 0.000 0.000 +1.18 +3.09", "O2 -0.837 1.770 -0.076 -1.11 +0.48", "O3 -1.498 -0.943 -0.886 -1.11 +0.59", "O4 1.001 -1.559 0.735 -1.18 +0.48", "O5 1.429 1.067 0.974 -1.18 +0.76", "O6 -0.421 0.696 -2.790 -1.23 -0.89", "O7 1.528 -1.639 -1.960 -1.29 -0.78", "Hf8 -0.155 2.276 1.941 +2.64 +0.01", "O9 -1.321 0.736 2.626 -1.30 -0.08", "O10 2.065 1.288 -1.809 -1.30 -0.96", "O11 -1.847 -1.900 1.660 -1.30 -0.12", "Hf12 2.127 -0.421 2.392 +2.64 -0.05", "Hf13 -2.065 -0.336 -2.860 +2.64 -0.39", "Hf14 -0.128 -3.008 1.933 +2.64 -0.16", "Hf15 2.544 -2.547 -0.324 +2.65 -0.32", "Hf16 2.495 2.612 -0.321 +2.65 -0.26", "Hf17 0.760 2.172 -3.287 +2.63 -0.56"]}, "references": {"Au_Hf(-3)": "One Au lies between the sites, with 2 O at 1.99 to 2.01 Å and 1 Hf at 2.81 Å. A 7-fold site of Hf is empty, 1.21 Å from the Au."}, "primitive_cell_Å": ["5.1136 0.0000 -0.0068", "0.0000 5.1816 0.0000", "-0.8647 0.0000 5.2237"], "supercell_matrix": [[-1, 2, -1], [1, 2, 1], [2, -1, -1]], "nearest_image_Å": 12.4}, "run_times": ["r²SCAN relaxation in VASP, with core levels and a triplet's single point, 2 runs (144 atoms): 876 to 987 s each on 16 vCPUs (Intel Xeon).", "r²SCAN relaxation of the perfect cell in VASP, with core levels and Bader charges (144 atoms): 341 s on 16 vCPUs (AMD EPYC).", "r²SCAN single point in VASP, and its Bader charges in critic2, 3 runs (144 atoms): 274 to 393 s each on 16 vCPUs (AMD EPYC).", "r²SCAN single points without a core hole and with each, in VASP, from a semilocal warm-up, 3 runs (144 atoms): 522 to 1,541 s each on 16 vCPUs (AMD EPYC).", "HSE06 single point without a core hole, in VASP, from a semilocal warm-up, 3 runs (144 atoms): 1,096 to 1,989 s each on 16 vCPUs (AMD EPYC, Intel Xeon).", "HSE06 single point with a core hole, in VASP, from a semilocal warm-up, 6 runs (144 atoms): 1,254 to 2,335 s each on 16 vCPUs (AMD EPYC, Intel Xeon).", "PBEsol single points without a core hole and with each, in VASP, from a semilocal warm-up, 3 runs (144 atoms): 296 to 710 s each on 16 vCPUs (AMD EPYC).", "PBEsol single point without a core hole, in VASP, from a semilocal warm-up (144 atoms): 222 s on 16 vCPUs (AMD EPYC)."]}